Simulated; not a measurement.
{"formula": "La4ON2", "space_group": "R-3m", "property": "optical response and colour of a metal", "method": {"name": "r²SCAN+rVV10", "program": "dft", "known_error": "In our tests on 21 metals, its reflectance near 633 nm missed the measured one by 4 percentage points in the median, but by 19 to 28 in copper, TiN and AuAl₂, and in an earlier test by 38 in VN."}, "notes": ["The spectrum is that of independent particles, without local fields or spin–orbit coupling. The free electrons' damping isn't calculated, but taken as 0.1 eV. The transitions between bands are smeared by 0.1 eV, and their lifetimes, which would smooth peaks and dips, are left out.", "A reflectance is a flat surface's at normal incidence, and the colour is that of its mirror reflection in daylight. They and ε are means over polarisations. The film is free-standing and has that mean ε, and the sunlight is AM1.5G. The sphere is far smaller than the wavelength, and a value for a range is a mean over photon energy. The dip is the lowest clear local minimum from 390 to 750 nm, and its place is only rough.", "These are the figures of the magnetic order that is given, and can change much with that order. The plasma energy and colour can be far off if the moments are false. Local fields would change ε most for light polarised perpendicular to its layers. r²SCAN+rVV10 misplaces the f levels of La, so the transitions from or to them are unreliable.", "The lowest plasmon is taken as the first energy at which ε₁ rises through zero with an ε₂ under 2, or under 5 if that zero is sharp. The strongest peak of energy loss can lie far higher. Over 8 eV ε₁ often grazes zero, so the plasmon can be many eV wide, and another zero could have counted. Its energy hasn't been tested against measurement."], "caution": "The crystal's structure or ground state is in some doubt; see the notes after the results.", "values": {"unscreened_plasma_energy_of_free_electrons_eV": 2.92, "least_unscreened_plasma_energy_over_polarisations_eV": 1.9, "polarisation_of_plasmon_and_onset": "across c", "lowest_plasmon_eV": 12.1, "interband_onset_eV": null, "reflectance_percent": {"450 nm": 17, "550 nm": 25, "633 nm": 41, "650 nm": 44}, "permittivity_at_633_nm": {"ε1": -1.9, "ε2": 4.3}, "dip_in_reflectance": {"wavelength_nm": 500, "reflectance_percent": 12}, "interband_ε2": {"0.5 eV": 44, "0.75 eV": 43, "1 eV": 25, "1.25 eV": 17, "1.5 eV": 8.5, "2 eV": 4.0, "3 eV": 4.6, "5 eV": 3.9}, "plasmonic_quality_−ε1/ε2_at_633_nm": 0.44, "colour_CIELAB": {"L*": 58, "a*": 18, "b*": 16, "C*": 24}, "sunlight_absorbed_by_an_opaque_piece_percent": 51, "daylight_through_a_10_nm_film_percent": 71, "width_of_hyperbolic_range_eV": 0.0, "absorption_of_a_small_sphere_in_water_um2_per_um3": {"400 to 700 nm": 26, "700 to 1350 nm": 12}, "mean_interband_ε2_from_800_to_2500_nm": 27}, "structure": {"cell": {"a": 3.672, "c": 38.075}, "sites": [["La", "6c", 0, 0, 0.1167], ["La", "6c", 0, 0, 0.2926], ["O", "3a", 0, 0, 0], ["N", "6c", 0, 0, 0.4119]], "relaxed_in": "r²SCAN+rVV10", "starting_structure": "a calculated one from the Alexandria database"}, "ground_state": {"method": "r²SCAN+rVV10", "program": "dft", "energy_above_hull_meV_per_atom": 32, "magnetic_order": "ferromagnetic", "kind_of_order_is_decided_in_this_method": false}, "notes_on_the_results": {"notes": ["The free electrons' plasma energy is 2.92 eV (3.3 across c and 1.9 along c). The plasmon is given for light polarised across c, where the crystal conducts best. That polarisation's ε₁ first rises through zero at 0.59 eV, but with an ε₂ of 49 that is too damped to count as a plasmon. The lowest zero that is sharp, or has little loss, is the plasmon at 12.10 eV.", "Up to 8 eV, the mean ε₂ of the transitions between bands has local peaks of 45 at 0.6 eV, 6.8 at 4.0 eV and 6.1 at 6.2 eV. For light polarised across c, the ε₂ of the transitions between bands is already over 1 at 0.3 eV, the lowest energy that is looked at, so no onset is given. A clear window, in which it stays under 1 just above the plasmon, is looked for only where the plasmon lies under 5 eV.", "At 633 nm, depending on the polarisation, it reflects 39% across c and 45% along c, a contrast of 5 points by the unrounded values.", "Between 0.5 and 5 eV, a small sphere of it in water absorbs with its most prominent peak at 1.83 eV, where its cross-section for each volume is 46 μm² per μm³ and ε is −3.2 + 3.6i for the polarisation that absorbs most. The sphere's plasmon needs ε₁ near −3.5 and a small ε₂.", "From 0.3 eV, the lowest energy that is looked at, to 0.51 eV, ε₁ is negative for one polarisation and positive for another, and that is the widest of several such stretches. But to count as hyperbolic it has to be larger in size than ε₂ in both, and no such range is 0.05 eV wide. Within that stretch it comes nearest at 0.36 eV, where ε is −41 + 47i across c and 14 + 66i along c.", "The remaining notes are on the crystal's structure and ground state.", "The magnetic order is undecided, since a rougher run with opposed spins, which are slight within the atomic spheres, ended near or below parallel spins and wasn't followed up. DFT often gives a metal weak moments that the real one lacks, so this one's may not be real."]}, "run_times": {"this_property": ["r²SCAN+rVV10 single point with independent-particle optics (7 atoms, 675 k-points, 122 bands, k·p interpolation between the k-points, spin-polarised): 49 s on 16 vCPUs (AMD EPYC)."]}}